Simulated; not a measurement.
{"material": "amorphous SiO₂/largely crystalline HfO₂ with an oxide layer of 50% La and 50% W, at 10.9×10¹⁴ cations/cm²", "family": "thinner and thicker dipole layers between amorphous silica and largely crystalline hafnia", "design": {"dopant": "W", "codopant": "La", "share": 50, "cations": 12}, "added_cations_1e14_per_cm2": {"La": 5.44, "W": 5.44}, "method": "Learned potentials made this structure. NEP89 quenched the two films, and PET-MAD relaxed them, and then, with every mass set to 25 u, melted the middle of the stack at 5000 K, held it at 3200 K for 4.5 ps, cooled it to 1400 K in 9 ps and then to 100 K, and relaxed it. r²SCAN at 500 eV (PAW, Γ point, dipole correction) then relaxed it for up to 12 steps, towards 0.12 eV/Å. Atoms tagged 0 stayed where the potentials put them, and those tagged 2 moved as one body. The undoped stacks' and crystalline oxides' values were calculated beforehand in the DFT code, with the same PAW files. A threshold shift is the vacuum step of a blank, which is the same stack with a layer of HfO₂, less this stack's. The blank's layer has as many cations as this one. What HSE06 adds to the blank is taken from a blank with eight. No cell was tested for whether bonds still join the silica to the hafnia.", "check_against_measurements": "At this dose the method failed its check. With La, Al and Y, mean shifts from the blank were 0.37 V off, where predicting no shift gives 0.29, though the three came out in the measured order. From the stack with no layer, which wasn't the check's zero, they were 0.20 V off. The measured values were interpolated or scaled from other doses, and the other elements and quantities are unchecked at this one. Measured with La alone, in other stacks: −55 mV for each 10¹⁴/cm² (Suarez-Segovia et al., IEEE Electron Device Letters), and −0.35 V from a cap of unknown dose (Sato et al., VLSI Symposium 2008). No measured shift was compared for W.", "limits": "There is no silicon channel, gate metal or fixed charge, and the layer was put at the interface by hand. The potentials have no explicit long-range electrostatics. PET-MAD's energies favour large dipoles more than r²SCAN's do, so it probably exaggerates differences between layers. The slab's free faces can set its gap. The melt's height is fixed by an assumed volume for each oxide, which the added thickness mostly repeats.", "note": "This is one small glass. Its step scatters from glass to glass by 0.6 to 1.2 V, depending on the layer, so only the mean of many is a prediction. A state's shares are as the DFT code divides it among the atoms, and another division would give other shares.", "zero_of_the_shifts": "The blank only adds HfO₂ to HfO₂, which should shift nothing, yet its vacuum step lies 0.41 ± 0.05 V from that of the stack with no layer, for an unknown cause. So the zero of these shifts is unsure by about that much, and those from the blank were mostly more negative than the measured ones.", "threshold_shift_of_all_cells_V": {"mean": -0.725, "standard_error": 0.071, "cells": 125, "mean_from_the_stack_with_no_layer": -0.318}, "r2SCAN": {"vacuum_step_hafnia_less_silica_eV": 0.258, "slab_gap_eV": 3.055, "highest_filled_state_shares": {"O": 0.95, "Si": 0.0, "Hf": 0.04, "W": 0.0, "La": 0.0}, "lowest_empty_state_shares": {"O": 0.37, "Si": 0.01, "Hf": 0.0, "W": 0.56, "La": 0.05}, "threshold_shift_V": -2.014, "largest_force_left_eV_per_angstrom": 0.099, "dopants": {"La": {"effective_coordination_number": 5.51, "oxygen_bond_angstrom": 2.424, "share_of_its_oxygens_on_Si": 0.33, "share_of_its_oxygens_on_Hf": 0.24}, "W": {"effective_coordination_number": 4.2, "oxygen_bond_angstrom": 1.818, "share_of_its_oxygens_on_Si": 0.16, "share_of_its_oxygens_on_Hf": 0.16}}, "Si_O_Si_bridges": 42, "oxygens_on_one_Si": 12, "O_O_bonds": 0}, "structure_from_the_learned_potentials": {"cell_angstrom": [10.5, 10.5, 32.0], "elements": "O O O O O O O O O Si O O Si Si O Si Si Si O O O O O O O Si O O O O O Si O O O O O O O O O O Si Si Si O Si O O O Si O O O Si Si O O Si Si Si O Si O Si Si O O Si O Si Si O Hf O O Hf Hf Hf O O Hf Hf O O O O Hf O O O O Hf Hf Hf Hf Hf O O O O Hf Hf O O O Hf O Hf O O O Hf Hf O O Hf O O Hf O Hf O O O Hf Hf O O O O O O Hf O O O O O O O O O O W O O O La O O O O W La O La La O O W O La O O O O O O La O W O O O W O O O W O O O", "tags": "011011101101010001010010001001110010000111001101111111010001000001001111211122121221111211221111112221122222122211212222221212211111221222121111111111111111111111111111111111111111111", "positions_angstrom": [[2.528, 2.356, 7.807], [2.21, 7.967, 11.041], [9.416, 9.99, 10.789], [9.384, 2.866, 5.534], [1.679, 2.78, 12.581], [7.582, 8.216, 15.948], [3.67, 9.631, 19.099], [5.701, 1.542, 8.192], [3.784, 9.005, 14.334], [2.467, 8.63, 9.55], [9.777, 0.232, 5.804], [9.816, 3.924, 11.806], [1.121, 2.605, 8.581], [8.982, 0.149, 12.205], [4.651, 5.591, 5.264], [5.046, 5.304, 8.418], [5.757, 1.38, 6.579], [10.281, 9.348, 9.615], [10.267, 6.33, 7.619], [7.38, 0.613, 12.147], [6.161, 8.542, 7.922], [0.676, 4.146, 8.424], [5.189, 5.976, 12.048], [8.3, 8.687, 6.252], [2.06, 7.514, 8.405], [2.782, 2.344, 6.188], [1.218, 8.31, 14.96], [6.246, 7.569, 5.479], [6.214, 5.723, 7.386], [10.437, 7.753, 9.944], [1.363, 9.839, 9.433], [9.23, 5.376, 11.406], [2.756, 3.814, 5.5], [6.211, 10.37, 6.105], [5.177, 1.929, 10.9], [10.495, 1.789, 7.739], [9.468, 9.701, 8.258], [2.093, 6.323, 6.095], [4.251, 1.66, 5.966], [4.034, 9.049, 9.421], [0.966, 2.324, 10.181], [6.335, 8.006, 10.6], [6.706, 8.83, 6.425], [8.045, 3.649, 6.12], [0.564, 7.598, 16.317], [6.63, 3.077, 12.834], [3.29, 5.213, 6.083], [6.652, 7.966, 13.213], [7.373, 2.467, 10.197], [4.732, 6.593, 9.296], [2.359, 9.496, 14.809], [5.349, 4.008, 9.352], [10.023, 8.733, 16.896], [7.839, 6.064, 11.913], [1.117, 7.121, 7.134], [6.713, 2.018, 11.68], [1.428, 1.684, 5.539], [7.371, 4.934, 5.292], [9.78, 4.975, 8.386], [0.327, 2.637, 11.68], [6.162, 5.963, 5.781], [6.855, 2.518, 6.144], [9.676, 9.382, 6.687], [8.59, 4.231, 7.56], [10.389, 1.69, 6.108], [5.379, 8.109, 9.294], [3.717, 4.89, 7.613], [0.492, 8.458, 6.442], [6.406, 7.006, 11.944], [9.146, 5.357, 9.803], [5.893, 2.457, 9.497], [0.977, 6.882, 10.913], [3.551, 9.074, 26.736], [1.777, 6.289, 19.29], [1.966, 0.222, 21.048], [6.916, 4.114, 19.244], [1.802, 2.673, 26.306], [1.802, 7.922, 26.303], [7.308, 4.336, 21.25], [7.054, 6.633, 26.672], [0.024, 0.327, 22.942], [3.551, 5.258, 25.205], [5.302, 7.921, 26.304], [7.593, 3.484, 16.504], [8.896, 5.559, 21.178], [9.58, 0.45, 18.341], [7.08, 5.52, 23.015], [0.056, 0.008, 25.205], [1.812, 5.524, 21.313], [1.921, 7.924, 20.547], [0.05, 3.824, 26.729], [5.301, 9.388, 24.916], [0.064, 4.293, 21.505], [5.287, 1.488, 22.643], [5.316, 6.82, 22.564], [1.765, 1.565, 22.55], [3.453, 4.233, 21.359], [0.088, 8.059, 22.623], [0.053, 6.634, 26.672], [3.553, 1.384, 26.678], [1.803, 4.137, 24.914], [6.994, 9.414, 21.421], [3.63, 9.465, 21.227], [8.804, 9.392, 24.912], [1.804, 1.411, 24.724], [8.805, 6.663, 24.718], [8.802, 2.671, 26.299], [0.053, 9.075, 26.73], [8.832, 1.612, 22.531], [7.049, 3.822, 26.725], [5.299, 1.409, 24.718], [7.053, 1.382, 26.669], [8.796, 6.993, 22.611], [1.773, 7.008, 22.672], [5.302, 6.66, 24.72], [6.91, 2.735, 22.402], [5.3, 2.672, 26.299], [8.801, 4.14, 24.911], [8.808, 1.412, 24.716], [0.052, 5.257, 25.204], [1.805, 6.659, 24.72], [7.052, 0.006, 25.203], [3.567, 0.207, 23.051], [3.552, 3.825, 26.731], [8.549, 8.197, 20.964], [7.051, 5.257, 25.204], [3.552, 0.007, 25.209], [0.048, 5.562, 23.124], [3.618, 5.489, 23.054], [3.651, 2.721, 22.65], [3.504, 8.043, 22.726], [0.064, 2.805, 22.903], [1.805, 9.386, 24.912], [8.803, 7.924, 26.3], [5.338, 8.183, 21.015], [3.552, 6.632, 26.676], [0.052, 1.383, 26.675], [5.3, 4.138, 24.909], [2.211, 2.513, 15.659], [7.053, 9.073, 26.729], [7.002, 8.055, 22.951], [9.028, 3.022, 20.902], [3.393, 5.181, 19.285], [8.519, 0.326, 21.047], [8.56, 9.821, 17.357], [8.248, 5.096, 14.593], [3.7, 3.756, 13.687], [5.299, 0.24, 21.088], [5.871, 3.724, 14.864], [4.446, 1.393, 14.335], [2.439, 1.594, 18.338], [5.764, 6.084, 15.641], [9.126, 9.668, 13.433], [5.171, 4.386, 18.822], [8.91, 7.49, 13.963], [10.178, 6.4, 15.721], [3.617, 4.506, 11.513], [0.336, 2.64, 18.582], [4.895, 0.808, 17.037], [5.587, 6.263, 18.392], [8.771, 4.798, 16.296], [7.02, 0.244, 23.096], [10.441, 9.529, 20.733], [10.246, 3.857, 16.756], [5.136, 8.495, 16.778], [1.531, 7.169, 17.519], [1.714, 5.483, 10.681], [4.902, 3.773, 17.222], [4.578, 3.084, 19.989], [5.851, 9.746, 14.763], [2.398, 9.974, 16.419], [3.412, 0.244, 17.738], [7.443, 9.107, 18.514], [10.328, 6.474, 12.062], [1.691, 3.004, 20.965], [2.796, 2.114, 14.109], [7.711, 0.333, 16.195], [0.399, 4.852, 19.354], [1.949, 0.354, 13.974], [6.282, 7.155, 16.915], [5.364, 5.25, 21.128], [8.027, 6.062, 17.369], [9.916, 1.467, 12.282]]}, "structure_after_r2SCAN": {"cell_angstrom": [10.5, 10.5, 32.0], "elements": "O O O O O O O O O Si O O Si Si O Si Si Si O O O O O O O Si O O O O O Si O O O O O O O O O O Si Si Si O Si O O O Si O O O Si Si O O Si Si Si O Si O Si Si O O Si O Si Si O Hf O O Hf Hf Hf O O Hf Hf O O O O Hf O O O O Hf Hf Hf Hf Hf O O O O Hf Hf O O O Hf O Hf O O O Hf Hf O O Hf O O Hf O Hf O O O Hf Hf O O O O O O Hf O O O O O O O O O O W O O O La O O O O W La O La La O O W O La O O O O O O La O W O O O W O O O W O O O", "tags": "011011101101010001010010001001110010000111001101111111010001000001001111211122121221111211221111112221122222122211212222221212211111221222121111111111111111111111111111111111111111111", "positions_angstrom": [[2.528, 2.356, 7.807], [2.236, 8.027, 11.014], [9.517, 10.108, 10.792], [9.384, 2.866, 5.534], [1.903, 2.94, 12.555], [7.956, 8.56, 15.766], [4.184, 9.624, 18.993], [5.701, 1.542, 8.192], [4.336, 9.333, 14.062], [2.492, 8.664, 9.517], [9.777, 0.232, 5.804], [9.957, 3.968, 11.799], [1.121, 2.605, 8.581], [9.149, 0.305, 12.213], [4.651, 5.591, 5.264], [5.046, 5.304, 8.418], [5.757, 1.38, 6.579], [10.318, 9.403, 9.607], [10.267, 6.33, 7.619], [7.564, 0.822, 12.162], [6.161, 8.542, 7.922], [0.676, 4.146, 8.424], [5.337, 6.127, 12.191], [8.3, 8.687, 6.252], [2.06, 7.514, 8.405], [2.782, 2.344, 6.188], [1.856, 8.42, 14.759], [6.246, 7.569, 5.479], [6.214, 5.723, 7.386], [10.452, 7.81, 9.938], [1.398, 9.875, 9.366], [9.314, 5.4, 11.419], [2.756, 3.814, 5.5], [6.211, 10.37, 6.105], [5.31, 1.945, 10.916], [10.495, 1.789, 7.739], [9.468, 9.701, 8.258], [2.093, 6.323, 6.095], [4.251, 1.66, 5.966], [4.061, 9.055, 9.388], [1.062, 2.342, 10.179], [6.397, 8.039, 10.565], [6.706, 8.83, 6.425], [8.045, 3.649, 6.12], [1.048, 7.77, 16.057], [6.771, 3.306, 12.712], [3.29, 5.213, 6.083], [6.944, 8.152, 13.121], [7.453, 2.551, 10.098], [4.758, 6.585, 9.323], [2.91, 9.682, 14.65], [5.349, 4.006, 9.341], [10.485, 8.992, 16.41], [7.938, 6.123, 11.879], [1.117, 7.121, 7.134], [6.852, 2.18, 11.63], [1.428, 1.684, 5.539], [7.371, 4.934, 5.292], [9.78, 4.975, 8.386], [0.532, 2.728, 11.702], [6.162, 5.963, 5.781], [6.855, 2.518, 6.144], [9.676, 9.382, 6.687], [8.59, 4.231, 7.56], [10.389, 1.69, 6.108], [5.403, 8.112, 9.301], [3.717, 4.89, 7.613], [0.492, 8.458, 6.442], [6.57, 7.124, 11.96], [9.188, 5.363, 9.811], [5.939, 2.471, 9.483], [1.032, 6.919, 10.851], [3.929, 9.149, 26.582], [2.129, 6.444, 19.128], [2.371, 0.318, 20.882], [7.305, 4.299, 19.071], [2.18, 2.748, 26.151], [2.18, 7.997, 26.149], [7.693, 4.428, 21.099], [7.432, 6.708, 26.518], [0.404, 0.412, 22.773], [3.929, 5.333, 25.051], [5.68, 7.996, 26.15], [7.843, 3.801, 16.359], [9.283, 5.657, 20.991], [10.134, 0.472, 18.229], [7.464, 5.593, 22.851], [0.434, 0.083, 25.05], [2.164, 5.618, 21.123], [2.288, 8.033, 20.42], [0.428, 3.899, 26.575], [5.679, 9.463, 24.762], [0.431, 4.356, 21.301], [5.665, 1.573, 22.505], [5.693, 6.906, 22.419], [2.157, 1.65, 22.379], [3.811, 4.342, 21.175], [0.462, 8.129, 22.499], [0.431, 6.709, 26.518], [3.931, 1.459, 26.524], [2.181, 4.212, 24.76], [7.378, 9.495, 21.318], [4.016, 9.546, 21.094], [9.182, 9.467, 24.758], [2.182, 1.486, 24.57], [9.183, 6.738, 24.563], [9.18, 2.746, 26.144], [0.431, 9.15, 26.575], [9.193, 1.704, 22.38], [7.427, 3.897, 26.571], [5.677, 1.484, 24.564], [7.431, 1.457, 26.514], [9.183, 7.062, 22.459], [2.144, 7.076, 22.52], [5.68, 6.735, 24.566], [7.246, 2.829, 22.249], [5.678, 2.747, 26.145], [9.179, 4.216, 24.756], [9.186, 1.487, 24.562], [0.43, 5.332, 25.049], [2.183, 6.734, 24.566], [7.43, 0.081, 25.049], [3.941, 0.293, 22.904], [3.93, 3.9, 26.577], [8.921, 8.285, 20.83], [7.429, 5.332, 25.049], [3.93, 0.082, 25.055], [0.428, 5.615, 22.951], [3.981, 5.562, 22.884], [4.035, 2.811, 22.428], [3.879, 8.116, 22.579], [0.472, 2.884, 22.709], [2.183, 9.461, 24.758], [9.181, 7.999, 26.146], [5.74, 8.266, 20.897], [3.93, 6.707, 26.521], [0.43, 1.458, 26.521], [5.678, 4.214, 24.755], [2.352, 2.666, 15.717], [7.431, 9.148, 26.574], [7.388, 8.13, 22.832], [9.342, 3.127, 20.814], [3.796, 5.462, 19.103], [8.874, 0.427, 20.899], [9.076, 9.978, 17.148], [8.608, 5.304, 14.434], [3.843, 4.007, 13.729], [5.687, 0.327, 20.955], [6.141, 4.241, 14.731], [4.696, 1.711, 14.466], [3.143, 1.588, 18.178], [6.238, 6.487, 15.634], [9.218, 9.864, 13.467], [5.572, 4.647, 18.687], [9.185, 7.643, 13.912], [10.656, 6.562, 15.482], [3.714, 4.709, 11.57], [1.102, 2.759, 18.213], [5.605, 0.902, 17.011], [6.063, 6.556, 18.335], [9.119, 5.01, 16.159], [7.404, 0.336, 22.957], [10.824, 9.634, 20.638], [10.544, 3.999, 16.578], [5.503, 8.814, 16.736], [1.877, 7.383, 17.375], [1.804, 5.549, 10.584], [5.243, 4.145, 17.045], [4.917, 3.286, 19.726], [6.39, 10.074, 14.616], [3.018, 10.123, 16.244], [4.113, 0.231, 17.598], [7.921, 9.096, 18.217], [10.438, 6.496, 12.019], [2.079, 3.082, 20.743], [3.042, 2.322, 14.176], [8.308, 0.639, 16.095], [0.849, 4.9, 19.123], [2.339, 0.546, 13.891], [6.735, 7.553, 16.945], [5.734, 5.359, 20.952], [8.526, 6.364, 17.207], [10.169, 1.538, 12.328]]}, "run_times": ["melt and quench of 2 cells with the learned potential PET-MAD, 64 runs (183 atoms): 2,870 to 6,989 s each on 4 vCPUs (AMD EPYC, Intel Xeon).", "r²SCAN relaxation, 127 runs (183 atoms): 169 to 1,057 s each on 16 vCPUs (AMD EPYC, Intel Xeon).", "HSE06 single point, 3 runs (183 atoms): 567 to 1,254 s each on 16 vCPUs (AMD EPYC, Intel Xeon)."]}